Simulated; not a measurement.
{"formula": "Y4CuPSe2", "space_group": "P2/m", "property": "orbital make-up of the electronic states", "method": {"name": "r²SCAN, with Löwdin's projections of the states", "program": "our DFT code", "known_error": "In our tests on 61 crystals, our DFT code and VASP agreed within 0.05 eV on a centre and 1 point on a share nine times in ten, but another choice of orbitals often changes a share by 10 to 60% of itself, and typically moves a centre by 0.1 eV, or by 0.3 for an early metal's d and 0.7 for a metal's p."}, "notes": ["Our DFT code projects the states on free atoms' orbitals, made orthogonal by Löwdin's method, and our own script averages over energy, so counts and shares are approximate.", "A shell's centre is the mean energy of the middle 80% of its filled states, over all its element's atoms, and its marks are the means around their 10% and 90% points. Its count includes its share of the bonds, so a formally empty shell has one too.", "Energies are from the Fermi level, and states are counted down to −12 eV, or −17 for Y 4d, P 3p and Se 4p. A shell may have gaps between its marks, so its centre is a mean and needn't be a level. Weight in a distant band can pull a mark far out, and the centre too.", "Densities of states are of both spins, and are converged to about 5%, except beside narrow peaks and in dips. Those at the Fermi level are averaged over about 0.1 eV, so beside a steep edge they take in its tail.", "The rest of the states lies in shells that aren't named, such as most elements' outer s, or in no orbital, as between the atoms. Most metals' empty p shells aren't projected on, so their neighbours' counts and shares take in part of that weight.", "The d shell of Y is wide enough to take in part of the neighbours' states, so its weight in the filled states and at the Fermi level can be too high.", "These states are calculated without spin–orbit coupling, which would split Se 4p."], "values": {"filled_shells": {"Y 4d": {"electrons_per_atom": 2.1, "centre_eV": -2.77, "lower_mark_eV": null, "upper_mark_eV": -0.3}, "Cu 3d": {"electrons_per_atom": 9.7, "centre_eV": -3.32, "lower_mark_eV": -3.6, "upper_mark_eV": -3.0}, "P 3p": {"electrons_per_atom": 4.0, "centre_eV": -3.08, "lower_mark_eV": -4.3, "upper_mark_eV": -2.4}, "Se 4p": {"electrons_per_atom": 4.6, "centre_eV": -4.55, "lower_mark_eV": -5.6, "upper_mark_eV": -3.3}}, "states_at_the_fermi_level_per_eV_per_atom": 0.54, "mean_states_per_eV_per_atom_in_ranges_from_the_fermi_level": {"−1.5 to 0 eV": 0.33, "−0.3 to 0 eV": 0.52, "0 to 0.3 eV": 0.61, "0 to 1.5 eV": 0.46}, "shares_at_the_fermi_level_percent": {"Y 4d": 75, "Se 4p": 4, "P 3p": 2, "Cu 3d": 1, "the rest": 17}, "states_at_the_fermi_level_per_eV_per_atom_of_its_element": {"Y 4d": 0.81, "Cu 3d": 0.056, "P 3p": 0.097, "Se 4p": 0.089}}, "structure": {"cell": {"a": 7.002, "b": 3.992, "c": 7.107, "beta": 108.58}, "sites": [["Y", "2m", 0.2582, 0, 0.7663], ["Y", "2n", 0.2474, 0.5, 0.2382], ["Cu", "1a", 0, 0, 0], ["P", "1e", 0.5, 0.5, 0], ["Se", "1f", 0, 0.5, 0.5], ["Se", "1g", 0.5, 0, 0.5]], "relaxed_in": "r²SCAN", "starting_structure": "a calculated one from the Alexandria database"}, "ground_state": {"method": "r²SCAN", "program": "our DFT code", "energy_above_hull_meV_per_atom": 69, "magnetic_order": "none"}, "notes_on_the_results": {"notes": ["Part of Y 4d lies far down, among the s bands, which pull its lower mark down to −8.1 eV, so that isn't given as a value.", "Within 1.5 eV of the Fermi level the density of states, per eV and atom and averaged over about 0.1 eV, is highest (0.73) at −0.55 eV. It stays above half of that from −0.78 to +0.42 eV. Unaveraged, it is under 0.002, as in a gap or a very light band, from about −1.88 to −1.23 eV."]}, "run_times": {"this_property": ["Our DFT code, r²SCAN single point with density of states (8 atoms, 324 k-points, 1,700-point k-mesh for the density of states): 33 s on 16 vCPUs (AMD EPYC)."]}}